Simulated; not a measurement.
{"formula": "CsInSnBr6", "space_group": "P312", "property": "Bader charges", "method": {"name": "r²SCAN+rVV10, with Bader's analysis of the density", "program": "our DFT code", "known_error": "In our tests on over 100 crystals, our DFT code's and VASP's mean charges of an element differed by 0.01 e in the median, and by about 0.3 e at most, in perchlorates, where our DFT code's match a calculation with all the electrons."}, "notes": ["A Bader charge is not an oxidation state: in a salt it's usually smaller, and in an alloy it also counts how the atoms share the space.", "Our own script averages the atoms' charges, and gives any maximum of the density on a bond between two like atoms of a non-metal or metalloid to those atoms.", "The values leave out spin–orbit coupling.", "The remaining notes are on the crystal's structure and ground state.", "The gap of a halide in r²SCAN+rVV10 is typically 25 to 35% too narrow, by our tests."], "structure": {"cell": {"a": 7.374, "c": 7.767}, "sites": [["Cs", "1a", 0, 0, 0], ["In", "1d", "1/3", "2/3", 0.5], ["Sn", "1f", "2/3", "1/3", 0.5], ["Br", "6l", 0.0291, 0.3828, 0.2949]], "relaxed_in": "r²SCAN+rVV10", "starting_structure": "a calculated one from the Alexandria database"}, "values": {"mean_charges_e": {"Cs": 0.87, "In": 1.55, "Sn": 1.21, "Br": -0.61}, "mean_basin_volumes_Å3": {"Cs": 40.1, "In": 15.2, "Sn": 23.9, "Br": 41.2}}, "ground_state": {"method": "r²SCAN+rVV10", "program": "our DFT code", "energy_above_hull_meV_per_atom": 70, "magnetic_order": "none"}, "notes_on_the_results": {"notes": ["The basins leave out 11% of the cell, where the density is under 0.001 electrons per bohr³."]}, "run_times": {"this_property": ["Our DFT code, r²SCAN+rVV10 single point with Bader charges (9 atoms, 5×5×5 k-mesh): 41 s on 4 vCPUs (Intel Xeon)."]}}